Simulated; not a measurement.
{"formula": "Y2MgInN", "space_group": "P4/mmm", "property": "relaxed structure and formation energy", "method": {"name": "r²SCAN", "program": "dft", "known_error": "On compounds other than oxides and halides in our tests, it missed measured formation enthalpies by 0.06 eV per atom and volumes by 1.6% on average. Its competing phases and elements may have used any of our builds. Put on one zero, their energies agreed within 0.13 meV per atom in nine of ten, but about one magnetic run in fifty ended in another state."}, "notes": ["A learned potential took the relaxation's first steps, and DFT finished it. No distortion of lower symmetry was looked for, except any that an order of spins or orbitals brings, so the crystal may be unstable against one.", "The hull is built from a list of measured and predicted phases of these elements, in the same method. Most of those were relaxed by a learned potential and then loosely by DFT, which in a few left the potential's cell as it was.", "In our tests the cohesive energies of 22 transition metals missed by 0.4 eV per atom on average, and a compound carries its elements' errors in proportion.", "The states at the Fermi level are averaged over about 0.1 eV.", "Our list of phases has no other structure of this formula, so none was compared."], "structure": {"cell": {"a": 4.823, "c": 4.391}, "sites": [["Y", "2e", 0, 0.5, 0.5], ["Mg", "1a", 0, 0, 0], ["In", "1c", 0.5, 0.5, 0], ["N", "1b", 0, 0, 0.5]], "relaxed_in": "r²SCAN", "before_relaxation": {"source": "a calculated one from the Alexandria database", "space_group": "P4/mmm", "cell": {"a": 4.851, "c": 4.403}, "sites": [["Y", "2e", 0, 0.5, 0.5], ["Mg", "1a", 0, 0, 0], ["In", "1c", 0.5, 0.5, 0], ["N", "1b", 0, 0, 0.5]]}}, "values": {"formation_energy_eV_per_atom": -1.014, "energy_above_hull_meV_per_atom": 84, "cohesive_energy_eV_per_atom": 4.44, "band_gap_eV": 0.0, "states_at_fermi_level_per_eV_per_atom": 0.06, "unenhanced_sommerfeld_coefficient_mJ_per_K2_per_mol_of_atoms": 0.15, "density_g_per_cm3": 5.38, "volume_Å3_per_atom": 20.43, "magnetic_order": "none", "dimensions_of_bonding": 3, "is_polar": false, "nearest_neighbours_Å": {"Mg–N": 2.2, "Y–N": 2.41, "Y–In": 3.26}, "neighbours": {"Y": "2 N at 2.41 Å (180° apart), 4 Mg at 3.26 Å, 4 In at 3.26 Å and 4 Y at 3.41 Å", "Mg": "2 N at 2.20 Å (180° apart), 8 Y at 3.26 Å and 4 In at 3.41 Å", "In": "8 Y at 3.26 Å and 4 Mg at 3.41 Å [cuboctahedron]", "N": "2 Mg at 2.20 Å and 4 Y at 2.41 Å [NMg₂Y₄ octahedron]"}, "lowest_mixture_of_other_formulas": [{"formula": "YMgIn", "space_group": "P-62m", "share_of_atoms": 0.6, "formation_energy_eV_per_atom": -0.524, "structure_is_from": "the Materials Project"}, {"formula": "YN", "space_group": "Fm-3m", "share_of_atoms": 0.4, "formation_energy_eV_per_atom": -1.959, "structure_is_from": "the Materials Project"}], "energy_above_that_mixture_meV_per_atom": 84}, "notes_on_the_results": {"notes": ["The formation energy is relative to hcp Y (ferromagnetic in r²SCAN, unlike the real metal; the moments lower that metal by about 40 meV per Y atom), hcp Mg, tetragonal In and N₂ molecules.", "No lower state came from starting with parallel spins.", "It has no gap, as the valence and conduction bands overlap, by at least 0.62 eV."]}, "run_times": {"relaxation_and_ground_state": ["The learned potential PET-MAD, first guess at the structure, which DFT may not use (5 atoms): 13 s on 4 vCPUs (AMD EPYC).", "r²SCAN single point, 5 runs (5 atoms): from 5 s (300 k-points, light settings) to 12 s (5×5×5 k-mesh, spin-polarised) on 4 vCPUs (AMD EPYC), summing to 45 s.", "r²SCAN relaxation (5 atoms, 360 k-points, 5 steps): 15 s on 4 vCPUs (AMD EPYC).", "r²SCAN single point with band energies, 3 runs (5 atoms, 432 k-points): from 7 s (bands at 9 k-points) to 14 s (bands at 210 k-points) on 4 vCPUs, summing to 29 s.", "r²SCAN single point with band energies (5 atoms, 432 k-points, bands at 632 k-points): 7 s on 16 vCPUs (Intel Xeon).", "Together these used 8.7 vCPU-minutes."]}}